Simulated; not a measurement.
{"formula": "CaSnO3", "space_group": "Pnma", "property": "the elastic constants, and the bulk, shear and Young's moduli", "method": {"name": "small strains, starting from the crystal as relaxed in optB88-vdW", "program": "VASP 6.6.1", "run_in": "optB88-vdW", "as_run": ["VASP strained the relaxed crystal, in optB88-vdW."], "in_general": "The cell is strained slightly along each independent direction, its atoms are relaxed, and the elastic constants are read from the stresses, in the ground state's own method and magnetic order. The moduli are Hill's means for a dense polycrystal at 0 K. They say how a perfect crystal gives at first, and nothing of when it yields or breaks. Our DFT code, VASP or ABINIT gives the forces and stresses, and our own scripts fit the constants to them. Outside our DFT code they also relax the atoms, and they correct VASP's stress for its cutoff."}, "notes": ["VASP strained the relaxed crystal, in optB88-vdW."], "values": {"bulk_modulus_in_GPa": 150, "shear_modulus_in_GPa": 80, "Young's_modulus_in_GPa": 204}, "structure": {"cell": {"a": 5.73, "b": 7.945, "c": 5.542}, "sites": [["Ca", "4c", 0.0557, 0.25, 0.4849], ["Sn", "4a", 0, 0, 0], ["O", "4c", 0.4564, 0.25, 0.6099], ["O", "8d", 0.1997, 0.5576, 0.6956]], "relaxed_in": "optB88-vdW", "starting_structure": "a measured one from the Crystallography Open Database"}, "notes_on_the_results": {"notes": ["Elastic constants in GPa (atoms relaxed under strains of about 1%, x along a and y in the plane of a and b): C₁₁ = 278, C₁₂ = 92.8, C₁₃ = 109, C₂₂ = 253, C₂₃ = 90.5, C₃₃ = 240, C₄₄ = 70.8, C₅₅ = 81.1, C₆₆ = 89.6.", "A polycrystal, by Hill's mean: bulk modulus 150 GPa, shear modulus 79.9 GPa, Young's modulus 204 GPa, Poisson's ratio 0.27."]}, "run_times": {"this_calculation": ["The learned potential PET-OMat, finite-difference Hessian to precondition DFT's relaxation, 7 runs (20 atoms): 8 to 10 s each on 4 vCPUs (Intel Xeon), summing to 65 s.", "VASP, optB88-vdW relaxation in a fixed cell for the elastic constants, 7 runs (20 atoms, 72 k-points): from 2.6 min (2 steps) to 5.8 min (3 steps) on 32 vCPUs, summing to 31 min.", "Together these used 16 vCPU-hours."]}}